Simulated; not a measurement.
{"formula": "BiAuO3", "space_group": "Cmcm", "property": "effective masses", "method": {"name": "r²SCAN without spin–orbit coupling or phonons, as the bare bands' conductivity masses, averaged over each edge's carriers at 300 K", "program": "The DFT code and BoltzTraP2 26.3.1", "known_error": "Our tests don't cover masses that fail their checks, or that are from a gap under 0.1 eV."}, "notes": ["Carrier masses, by BoltzTraP2 on the DFT code's bands in r²SCAN without spin–orbit coupling, whose gap is 0.08 eV. They are averaged over the carriers in all of a band edge's valleys at 300 K, with one relaxation time. Below, k is in the reciprocal axes of the conventional cell. The figures in these notes are only a guide, and aren't given as values.", "The remaining notes are on the crystal's structure and ground state.", "The ground state's two gaps alone don't show whether spin–orbit coupling has inverted the bands."], "caution": "Some of these results are doubtful; see the notes after them.", "structure": {"cell": {"a": 3.903, "b": 6.697, "c": 11.576}, "sites": [["Bi", "4a", 0, 0, 0], ["Au", "4c", 0, 0.3428, 0.25], ["O", "4c", 0, 0.9185, 0.25], ["O", "8f", 0, 0.3354, 0.0787]], "relaxed_in": "r²SCAN", "starting_structure": "a calculated one from the Alexandria database"}, "values": {"electron_mass_mₑ": null, "hole_mass_mₑ": null}, "ground_state": {"method": "r²SCAN", "program": "dft", "energy_above_hull_meV_per_atom": 111, "magnetic_order": "none"}, "notes_on_the_results": {"notes": ["Electrons, whose edge lies at Γ: 0.13 mₑ along a, 1.42 along c and 1.79 along b, with a harmonic mean of 0.34. Their density-of-states mass, with all bands and valleys, is 0.66 mₑ. At the edge's own wavevector, the next band lies 0.28 eV higher. Among the states within 0.1 eV of the edge, that vertical distance falls to about 0.11 eV.", "Holes, whose edge lies at a point near k = (0.6, 0, 0): 0.61 mₑ along c, 2.45 along a and 9.45 along b, with a harmonic mean of 1.39. Their density-of-states mass, with all bands and valleys, is 3.97 mₑ. At the edge's own wavevector, the next band lies 1.03 eV lower. Among the states within 0.1 eV of the edge, that vertical distance falls to about 0.73 eV.", "With a gap under 0.1 eV the masses are unsure, since a slight error in the levels could close it, or change a light mass greatly.", "The remaining notes are on the crystal's structure and ground state.", "Another structure of this formula, one built by analogy with a form of LaAuO₃, in space group Pbcm, lies 105 meV per atom below the crystal.", "In r²SCAN, a gap as narrow as this crystal's is often half the real one, or less."]}, "run_times": {"this_property": ["r²SCAN single point with band energies, 2 runs (10 atoms, 300 k-points): 7 s (bands at 1 k-point) and 9 s (bands at 68 k-points) on 4 vCPUs (AMD EPYC).", "r²SCAN single point with band energies, 5 runs (10 atoms, 300 k-points): from 6 s (bands at 224 k-points) to 21 s (bands at 255 k-points) on 16 vCPUs (Intel Xeon), summing to 55 s.", "BoltzTraP2, band interpolation and Boltzmann transport (10 atoms, 4 bands, 788 irreducible k-points): 31 s on 4 vCPUs (AMD EPYC).", "Together these used 18 vCPU-minutes."]}}